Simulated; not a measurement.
{"formula": "ErAl2", "space_group": "Fd-3m", "property": "orbital make-up of the electronic states", "method": {"name": "r²SCAN, with Löwdin's projections of the states", "program": "our DFT code", "known_error": "In our tests on 61 crystals, our DFT code and VASP agreed within 0.05 eV on a centre and 1 point on a share nine times in ten, but another choice of orbitals often changes a share by 10 to 60% of itself, and typically moves a centre by 0.1 eV, or by 0.3 for an early metal's d and 0.7 for a metal's p."}, "notes": ["Our DFT code projects the states on free atoms' orbitals, made orthogonal by Löwdin's method, and our own script averages over energy, so counts and shares are approximate.", "A shell's centre is the mean energy of the middle 80% of its filled states, over all its element's atoms, and its marks are the means around their 10% and 90% points. Its count includes its share of the bonds, so a formally empty shell has one too.", "Energies are from the Fermi level, and states are counted down to −17 eV. A shell may have gaps between its marks, so its centre is a mean and needn't be a level. Weight in a distant band can pull a mark far out, and the centre too.", "Densities of states are of both spins, and are converged to about 5%, except beside narrow peaks and in dips. Those at the Fermi level are averaged over about 0.1 eV, so beside a steep edge they take in its tail.", "The rest of the states lies in shells that aren't named, such as most elements' outer s, or in no orbital, as between the atoms. Most metals' empty p shells aren't projected on, so their neighbours' counts and shares take in part of that weight.", "The d shell of Er is wide enough to take in part of the neighbours' states, so its weight in the filled states and at the Fermi level can be too high.", "The remaining notes are on the crystal's structure and ground state.", "Er is calculated as trivalent, with its 4f electrons held in the core, so their moment and levels are left out. Its PAW file is pslibrary's, regenerated with an added f projector that was set by agreement with VASP."], "caution": "The crystal's structure or ground state is in some doubt; see the notes after the results.", "values": {"filled_shells": {"Er 5d": {"electrons_per_atom": 2.2, "centre_eV": -1.91, "lower_mark_eV": -5.4, "upper_mark_eV": -0.2}, "Al 3p": {"electrons_per_atom": 2.2, "centre_eV": -3.19, "lower_mark_eV": -7.2, "upper_mark_eV": -0.6}}, "states_at_the_fermi_level_per_eV_per_atom": 0.63, "mean_states_per_eV_per_atom_in_ranges_from_the_fermi_level": {"−1.5 to 0 eV": 0.51, "−0.3 to 0 eV": 0.67, "0 to 0.3 eV": 0.4, "0 to 1.5 eV": 0.42}, "shares_at_the_fermi_level_percent": {"Er 5d": 55, "Al 3p": 36, "the rest": 10}, "states_at_the_fermi_level_per_eV_per_atom_of_its_element": {"Er 5d": 1.04, "Al 3p": 0.34}}, "structure": {"origin_choice": 2, "cell": {"a": 7.78}, "sites": [["Er", "8a", 0.125, 0.125, 0.125], ["Al", "16d", 0.5, 0.5, 0.5]], "relaxed_in": "r²SCAN", "starting_structure": "a calculated one from the Materials Project"}, "ground_state": {"method": "r²SCAN", "program": "our DFT code", "energy_above_hull_meV_per_atom": 0, "magnetic_order_without_4f_moments": "none"}, "notes_on_the_results": {"notes": ["Within 1.5 eV of the Fermi level the density of states, per eV and atom and averaged over about 0.1 eV, is highest (0.79) at the upper end of that range. Within 1.5 eV of the Fermi level it is lowest (0.21) at +0.55 eV.", "The remaining notes are on the crystal's structure and ground state.", "Learned potentials relaxed some other structures of this formula and put them higher, and DFT didn't calculate them, so one may still be lower."]}, "run_times": {"this_property": ["Our DFT code, r²SCAN single point with density of states (6 atoms, 8×8×8 k-mesh, 15×15×15 k-mesh for the density of states): 12 s on 4 vCPUs (AMD EPYC)."]}}